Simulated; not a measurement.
{"formula": "Ag4Cl3F", "space_group": "Pmmn", "property": "Bader charges", "method": {"name": "r²SCAN, with Bader's analysis of the density", "program": "our DFT code", "known_error": "In our tests on over 100 crystals, our DFT code's and VASP's mean charges of an element differed by 0.01 e in the median, and by about 0.3 e at most, in perchlorates, where our DFT code's match a calculation with all the electrons."}, "notes": ["Sites are numbered by element in the order of the structure's list, and are given only where an element's atoms differ by 0.05 e or more.", "A Bader charge is not an oxidation state: in a salt it's usually smaller, and in an alloy it also counts how the atoms share the space.", "Our own script averages the atoms' charges, and gives any maximum of the density on a bond between two like atoms of a non-metal or metalloid to those atoms.", "The remaining notes are on the crystal's structure and ground state.", "r²SCAN puts Cu's and Ag's filled d levels too high, so such a compound's gap is typically 1 to 2 eV too narrow, and can close."], "caution": "The crystal's structure or ground state is in some doubt; see the notes after the results.", "structure": {"origin_choice": 2, "cell": {"a": 5.435, "b": 8.235, "c": 7.533}, "sites": [["Ag", "2a", 0.25, 0.25, 0.3282], ["Ag", "2b", 0.25, 0.75, 0.041], ["Ag", "4e", 0.25, 0.4626, 0.6784], ["Cl", "2a", 0.25, 0.25, 0.937], ["Cl", "4e", 0.25, 0.5455, 0.3309], ["F", "2b", 0.25, 0.75, 0.7401]], "relaxed_in": "r²SCAN", "starting_structure": "a calculated one from the Alexandria database"}, "values": {"mean_charges_e": {"Ag": 0.62, "Cl": -0.57, "F": -0.77}, "charges_of_unlike_sites_e": {"Ag1": 0.6, "Ag2": 0.65, "Ag3": 0.62}, "mean_basin_volumes_Å3": {"Ag": 20.4, "Cl": 24.4, "F": 13.9}}, "ground_state": {"method": "r²SCAN", "program": "our DFT code", "energy_above_hull_meV_per_atom": 44, "magnetic_order": "none"}, "notes_on_the_results": {"notes": ["The remaining notes are on the crystal's structure and ground state.", "The crystal's relaxation moved far from the starting structure."]}, "run_times": {"this_property": ["Our DFT code, r²SCAN single point with Bader charges (16 atoms, 120 k-points): 55 s on 4 vCPUs (Intel Xeon)."]}}